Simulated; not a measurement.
{"property": "adsorption energy", "adsorbate": "C4F6", "adsorbate_name": "hexafluorobutadiene", "adsorbate_formula": "C4F6", "surface": "bare rutile SnO₂(110)", "series": ["Adsorption of the fluorocarbons on bare rutile SnO₂(110), changing the carbon frame", "Adsorption of C4F6 on bare oxides, changing the oxide", "Adsorption of C4F6 on rutile SnO₂(110), changing how the surface is ended"], "definition": "The energy of the slab with one adsorbate, less those of the relaxed clean slab and the free adsorbate, so that a negative one means binding. It has no zero-point, thermal or spin–orbit term.", "method": "Plane-wave PAW DFT, with a dipole correction and Gaussian smearing of 0.01 eV, extrapolated to none. r²SCAN+rVV10 relaxed the slabs at a cutoff of 570 eV with the Γ point. rev-vdW-DF2, RPBE-D3, HSE06-D3 and ωB97M-V are self-consistent single points on those structures, at 510 eV (570 for ωB97M-V). D3 is the dftd3 library's, with zero damping for RPBE and Becke–Johnson damping for HSE06. The free adsorbate is in a box, at Γ, relaxed from a conformer that the learned potential OrbMol chose. The DFT code's cutoffs are the middle of a smooth edge, and its single points have its search for lower electronic states. The slab's runs have no spin, and that with the adsorbate was tested for a magnetic state. This state may have a partly filled band, so it and the clean slab also had single points with a Γ-centred 3×3 mesh. Those raise its energy in r²SCAN+rVV10 by 0.89 eV (24% of the first value), and give the values here. A rise from filling a band belongs to this coverage, and would be smaller for a more dilute adsorbate. The structures were relaxed on the first mesh, from which the levels, moments and other properties come too.", "slab": "The slab was cut from the bulk crystal, with 4 trilayers, of which the lowest 2 are held. Its back is bare and relaxed. Its cell has 96 O and 48 Sn, and one adsorbate on one side, which is 0.78 per nm².", "search": "The learned potential PET-MAD with D3 and another learned potential proposed poses from 240 starts and 64 further moves. DFT took a few steps in 10 trials, and went on to relax 1. The search was for the whole molecule, and didn't look for its reactions, whose products may lie much lower. Starts were put in contact, so a barrier may lie between the gas and a structure here.", "known_errors": "Against 25 measured energies of small molecules on bare MgO, TiO₂ and ZnO, r²SCAN+rVV10 passed our check. It missed them by 0.12 eV on average (20% of their mean), always binding too strongly, and changes between like cases by 0.08 eV (23%). The other methods' errors in the energies were 9% in rev-vdW-DF2, 17% in RPBE-D3, 24% in HSE06-D3 and 19% in ωB97M-V. None of those adsorbates had F, so this case counts as unchecked. In 76 adsorptions of molecules on silicon and, less often, its oxide and nitride, mostly weak ones, the mean differences from our values corrected to CCSD(T) were 8% (0.05 eV) for r²SCAN+rVV10, 10% for rev-vdW-DF2, 12% for ωB97M-V, 15% for RPBE-D3 and 17% for HSE06-D3. In 70 random cases, two searches that were at least as thorough as this one differed by over 0.05 eV in five (by up to 1.2 eV, or about 50%), and in a sixth only one of them found a minimum with the molecule whole. So a lower structure is missed in a few per cent or more. In 25 cases, 1.3 to 2 times the area moved the energy by 0.02 eV on average (1%), and 0.19 at most. In 27 cases on nine crystalline faces, a slab half as thick again moved it by 0.01 eV on average (1%) and 0.08 at most, but on rutile TiO₂(110) the thickness moved it by up to 0.3 eV (12%).", "notes": ["Binding on this face changes with the number of layers. On the bare slab, split water is bound about 0.1 eV (6%) more weakly than with five or six."], "doubts": ["Some of these results are doubtful; see the notes after them."], "adsorption_energy_eV": {"r²SCAN+rVV10": -2.86, "rev-vdW-DF2": -2.95, "RPBE-D3": -2.32, "HSE06-D3": null, "ωB97M-V": null}, "why_null": {"HSE06-D3": "It was run only on the first mesh, which is too coarse for this state.", "ωB97M-V": "This state may have a partly filled band, which a hybrid with full exchange at long range doesn't suit."}, "agreement": "The 3 functionals agree on the sign. They span 0.63 eV, or 22% of r²SCAN+rVV10's value.", "energy_from_the_free_adsorbate_on_the_first_mesh_which_is_too_coarse_eV": {"r²SCAN+rVV10": -3.75, "rev-vdW-DF2": -3.84, "RPBE-D3": -3.21, "HSE06-D3": -3.45, "ωB97M-V": null}, "log10_of_the_desorption_rate_per_s": {"about": "Only an estimate, which takes the binding energy for the barrier. Its prefactor of 1e16 per second is assumed, and could be off by two or three powers of ten. Each 0.1 eV of error in the energy is about another, and r²SCAN+rVV10 mostly binds too strongly, so the true rate is probably higher, and may lie outside the range. A reaction may come first.", "150 °C": {"r²SCAN+rVV10": -18, "range_over_the_functionals": [-19, -12]}, "300 °C": {"r²SCAN+rVV10": -9, "range_over_the_functionals": [-10, -4]}}, "in_r²SCAN+rVV10": {"geometry": {"about": "A bond here is a distance within 0.4 Å of the sum of two covalent radii, or 0.3 Å with H.", "binding": "2 of its C are each bonded to 1 O of the surface.", "bonds_to_the_surface": {"adsorbate C (which had bonds to 1 C and 2 F) to surface O (which had bonds to 2 Sn)": {"ang": [1.36, 1.36], "bond_index_ICOBI": [1.04, 1.04]}}, "height_of_its_lowest_F_over_the_outermost_O_ang": 1.07, "its_most_changed_bonds_free_and_adsorbed_ang": {"C–C": [[1.333, 1.518], [1.333, 1.518], [1.437, 1.331]], "C–F": [[1.312, 1.388], [1.312, 1.388], [1.308, 1.337], [1.309, 1.337]]}, "largest_move_in_the_slab_but_for_H_ang": {"Sn": 0.23}, "shortest_distance_to_its_periodic_images_ang": 7.63}, "parts_of_the_energy_on_the_first_mesh_eV": {"straining_the_slab": 2.56, "straining_the_adsorbate": 3.33, "joining_the_two_in_those_shapes": -9.64}, "rVV10's_term_within_the_whole_eV": -0.5, "bader_charges_e": {"net_on_the_adsorbate's_atoms": 1.06, "at_its_closest_bonds_before_and_after": {"adsorbate C (which had bonds to 1 C and 2 F)": [1.26, 1.84], "surface O (which had bonds to 2 Sn)": [-1.22, -1.26]}}, "dipole_of_the_free_adsorbate_debye": 1.0, "shift_of_the_vacuum_level_on_adsorption_eV": -0.83, "structure": {"about": "In Å, from the slab's nearest atom, with z along the outward normal.", "cell_ang": [[11.709, 0.0, 0.0], [4.018, 10.997, 0.0], [0.0, 0.0, 34.0]], "adsorbate": ["F 1.38 0.23 1.70", "C 0.39 -0.51 1.20", "F 0.93 -1.78 1.02", "C -0.73 -0.56 2.23", "F -0.59 0.35 3.19", "C -1.82 -1.32 2.23", "F -2.72 -1.14 3.19", "C -2.25 -2.35 1.20", "F -3.28 -3.03 1.70", "F -1.24 -3.29 1.02"], "nearest_atoms_of_the_slab": ["O 0.00 0.00 0.00", "O -2.59 -1.81 0.00", "O -5.30 -3.60 -0.09", "O 2.61 1.93 -0.09", "O -0.19 -2.49 -1.48", "Sn 1.88 -2.66 -1.64", "Sn -0.74 -4.50 -1.64", "O 2.45 -0.70 -1.38", "O -2.78 -4.35 -1.38", "Sn -4.09 -2.75 -1.38", "Sn 1.40 1.09 -1.38", "Sn -1.35 -0.83 -1.49", "O 1.26 -4.57 -1.28"]}}, "orbital_levels_from_the_vacuum_eV": {"about": "A thin slab's edges differ from a thick crystal's, and may be those of either face. An empty level within 1.2 eV of the vacuum is left out.", "r²SCAN+rVV10": {"clean_slab_over_the_whole_zone": {"highest_filled": -7.83, "lowest_empty": -6.4}, "free_adsorbate": {"highest_filled": -6.39, "lowest_empty": -1.8}, "with_the_adsorbate_on_the_mesh": {"highest_filled": -6.03, "lowest_empty": -5.38, "shares_of_those_on_the_adsorbate": [0.02, 0.0]}}, "HSE06": {"clean_slab_over_the_whole_zone": {"highest_filled": -8.64, "lowest_empty": -6.22}, "free_adsorbate": {"highest_filled": -7.12, "lowest_empty": -1.49}, "with_the_adsorbate_on_the_mesh": {"highest_filled": -6.03, "lowest_empty": -5.27, "shares_of_those_on_the_adsorbate": [0.01, 0.0]}}}, "notes_on_the_results": {"doubts": ["In HSE06, the DFT code gave the warning gap_may_close for the slab with the adsorbate.", "In ωB97M-V, the DFT code gave the warning gap_may_close for the slab with the adsorbate.", "With the adsorbate the highest filled level lies on the slab, and in r²SCAN+rVV10 is 1.0 eV above that of the clean one, when both are counted from the vacuum on the slab's far side. That is close to the clean one's gap on the relaxations' mesh (1.4 eV), given that a transfer of charge also shifts the bands. So electrons have probably gone into the slab's conduction band, and the step to the lowest empty level is no true gap. The energy may then depend more than usual on the coverage and the functional, and a self-trapped state, which could be lower, wasn't searched for."]}, "runs_below": "They are those on the slab with its adsorbate, and any that ran out of memory. The references' had like inputs, and are left out with their warnings. The first steps were stopped after six on purpose, which the DFT code can call a failure.", "run_times": ["relaxations with a learned potential, and not DFT (154 atoms): 42 s on one shared H100.", "search for poses with the learned potential PET-MAD-S 1.6.0 and D3 (154 atoms): 2,282 s on 16 vCPUs (AMD EPYC).", "r²SCAN+rVV10 first steps from several poses in the DFT code, 3 runs (154 atoms): 526 to 1,025 s each on 8 vCPUs (Intel Xeon).", "r²SCAN+rVV10 relaxation (154 atoms): 267 s on 8 vCPUs (Intel Xeon).", "run in the DFT code that needed more memory, 2 runs: 186 to 1,550 s each on 8 vCPUs (Intel Xeon).", "r²SCAN+rVV10 single point, 2 runs (154 atoms): 475 to 545 s each on 16 vCPUs (Intel Xeon).", "rev-vdW-DF2 and RPBE single points (154 atoms): 73 s on 8 vCPUs (AMD EPYC).", "HSE06 single point (154 atoms): 552 s on 8 vCPUs (AMD EPYC).", "ωB97M-V single point (154 atoms): 1,935 s on 16 vCPUs (Intel Xeon).", "rev-vdW-DF2 single point (154 atoms): 372 s on 16 vCPUs (Intel Xeon).", "RPBE single point (154 atoms): 169 s on 16 vCPUs (AMD EPYC)."]}